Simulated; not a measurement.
{"formula": "Mn3O4F2", "space_group": "C2/m", "property": "electric field gradients and quadrupole couplings", "method": {"name": "r²SCAN+U (U = 1.7 eV on Mn)", "program": "dft", "known_error": "In our tests on 74 crystals, none a known magnet or with a U, 83 quadrupole couplings lay typically 10% from the measured ones, but small ones can be far off, and in four salts with nearly degenerate d orbitals Fe's Mössbauer splittings were mostly 1.6 to 3 times too large."}, "notes": ["The gradients are for atoms at rest. Vzz is the tensor's principal value of largest size. A coupling is the size of eQVzz/h, for the isotope's tabulated quadrupole moment Q (Stone, IAEA, INDC(NDS)-0833, 2021). A site's number counts its element's sites in the structure's order.", "The gradients are those of the magnetic state, whose order, uneven filling of the orbitals or slight distortion can give a site a gradient or an asymmetry that the structure's symmetry forbids. Where it makes a site's atoms differ, the largest is given. An NQR line leaves out the hyperfine field of that order, which would split it.", "The remaining notes are on the crystal's structure and ground state.", "In our tests on oxides, the gap in r²SCAN with a U missed measured ones by 0.5 eV on average, and was about as often too wide as too narrow.", "r²SCAN+U can choose the wrong magnetic order, or give one to a crystal that really has none."], "caution": "The crystal's structure or ground state is in some doubt; see the notes after the results.", "values": {"sites": {"Mn1": {"Vzz_1e21_V_per_m2": -2.35, "asymmetry": 0.38, "Vzz_axis": "along b (towards a neighbouring O)", "isotope": "55Mn", "quadrupole_coupling_size_MHz": 18.8, "highest_NQR_line_MHz": 5.49}, "Mn2": {"Vzz_1e21_V_per_m2": 5.85, "asymmetry": 0.5, "Vzz_axis": "along b", "isotope": "55Mn", "quadrupole_coupling_size_MHz": 46.7, "highest_NQR_line_MHz": 13.4}, "Mn3": {"Vzz_1e21_V_per_m2": 1.77, "asymmetry": 0.23, "Vzz_axis": "towards a neighbouring F", "isotope": "55Mn", "quadrupole_coupling_size_MHz": 14.1, "highest_NQR_line_MHz": 4.2}, "Mn4": {"Vzz_1e21_V_per_m2": 3.82, "asymmetry": 0.72, "Vzz_axis": "along a (along its bonds to F and O)", "isotope": "55Mn", "quadrupole_coupling_size_MHz": 30.5, "highest_NQR_line_MHz": 8.44}, "O1": {"Vzz_1e21_V_per_m2": -11.8, "asymmetry": 0.04, "isotope": "17O", "quadrupole_coupling_size_MHz": 7.3, "highest_NQR_line_MHz": 2.19}, "O2": {"Vzz_1e21_V_per_m2": -12.4, "asymmetry": 0.52, "isotope": "17O", "quadrupole_coupling_size_MHz": 7.7, "highest_NQR_line_MHz": 2.2}, "O3": {"Vzz_1e21_V_per_m2": -10.0, "asymmetry": 0.25, "isotope": "17O", "quadrupole_coupling_size_MHz": 6.2, "highest_NQR_line_MHz": 1.84}, "F1": {"Vzz_1e21_V_per_m2": -8.33, "asymmetry": 0.59}, "F2": {"Vzz_1e21_V_per_m2": 13.2, "asymmetry": 0.47}}}, "structure": {"cell": {"a": 6.67, "b": 6.202, "c": 8.919, "beta": 90.74}, "sites": [["Mn", "2a", 0, 0, 0], ["Mn", "2d", 0, 0.5, 0.5], ["Mn", "4i", 0.0091, 0, 0.6762], ["Mn", "4i", 0.4765, 0, 0.8341], ["O", "4g", 0, 0.3073, 0], ["O", "4i", 0.1905, 0, 0.8386], ["O", "8j", 0.0134, 0.3054, 0.3296], ["F", "4i", 0.1862, 0, 0.4866], ["F", "4i", 0.2314, 0, 0.1672]], "relaxed_in": "r²SCAN+U (U = 1.7 eV on Mn)", "starting_structure": "a calculated one from the Materials Project"}, "ground_state": {"method": "r²SCAN+U", "program": "dft", "energy_above_hull_meV_per_atom": 40, "magnetic_order": "ferrimagnetic"}, "notes_on_the_results": {"notes": ["By Löwdin's projections, Mn1's d orbitals hold 4.99 electrons, and dxy + dx²−y² − (dxz + dyz)/2 − dz² is +0.13, with z along the axis of Vzz; Mn2's d orbitals hold 4.99 electrons, and dxy + dx²−y² − (dxz + dyz)/2 − dz² is +0.25, with z along the axis of Vzz; Mn4's d orbitals hold 4.90 electrons, and dxy + dx²−y² − (dxz + dyz)/2 − dz² is +0.03, with z along the axis of Vzz. These counts move charge from anions to cations, so they compare only between sites with like neighbours, and to about 0.03 electron. A positive imbalance makes Vzz more positive, but uneven p orbitals, which aren't counted, often outweigh it.", "The remaining notes are on the crystal's structure and ground state.", "The electrons with a U may settle in several states, and this is the lowest that a search found in this cell."]}, "run_times": {"this_property": ["r²SCAN+U single point with electric field gradients (18 atoms, 240 k-points, spin-polarised): 25 s on 16 vCPUs (AMD EPYC).", "r²SCAN+U single point (18 atoms, 240 k-points, spin-polarised): 75 s on 16 vCPUs (Intel Xeon).", "Together these used 27 vCPU-minutes."]}}